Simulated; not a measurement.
{"material": "amorphous SiO₂/largely crystalline HfO₂ with an oxide layer of 75% Dy and 25% Zr", "family": "dipole layers between amorphous silica and largely crystalline hafnia", "design": {"dopant": "Dy", "codopant": "Zr", "share": 25}, "added_cations_1e14_per_cm2": {"Dy": 5.44, "Zr": 1.81}, "method": "Learned potentials made this structure. NEP89 quenched the two films, and PET-MAD relaxed them, and then, with every mass set to 25 u, melted the middle of the stack at 5000 K, held it at 3200 K for 4.5 ps, cooled it to 1400 K in 9 ps and then to 100 K, and relaxed it. r²SCAN in our DFT code at 500 eV (PAW, Γ point, dipole correction) then relaxed it for up to 12 steps, towards 0.12 eV/Å. Atoms tagged 0 stayed where the potentials put them, and those tagged 2 moved as one body. The undoped stacks' and crystalline oxides' values were calculated beforehand in our DFT code, with the same PAW files. A threshold shift is the vacuum step of a blank, which is the same stack with a layer of HfO₂, less this stack's. The learned potential is poor for open 4f shells, so it melted Y in place of Dy, and only the DFT relaxation tells the two apart. There Dy is trivalent, with its 4f electrons held in the core, so their levels are left out of the gap.", "check_against_measurements": "This method missed its check: for six elements, differences between mean shifts were 0.32 V off, where 0.25 was allowed and predicting no change gives 0.44. That supports a large change's direction, and not its size. The other quantities are unchecked. Measured with Dy alone, in other stacks: about −0.25 V from a 1 nm cap, of which an unknown share reached the interface (Van Elshocht et al., Journal of Vacuum Science and Technology B 27, 209, 2009). No measured shift was compared for Zr.", "limits": "There is no silicon channel, gate metal or fixed charge, and the layer was put at the interface by hand. The potentials have no explicit long-range electrostatics. PET-MAD's energies favour large dipoles more than r²SCAN's do, so it probably exaggerates differences between layers. The slab's free faces can set its gap. The melt's height is fixed by an assumed volume for each oxide, which the added thickness mostly repeats.", "note": "This is one small glass. Its step scatters from glass to glass by 0.6 to 1.2 V, depending on the layer, so only the mean of many is a prediction. A state's shares are as our DFT code divides it among the atoms, and another division would give other shares.", "caution": "Some of these results are doubtful; see the notes after them.", "zero_of_the_shifts": "The blank only adds HfO₂ to HfO₂, which should shift nothing, yet its vacuum step lies 0.26 ± 0.05 V from that of the stack with no layer, for an unknown cause. So the zero of these shifts is unsure by about that much, and those from the blank were mostly more negative than the measured ones.", "threshold_shift_of_all_cells_V": {"mean": -0.361, "standard_error": 0.074, "cells": 127, "mean_from_the_stack_with_no_layer": -0.1}, "r2SCAN": {"vacuum_step_hafnia_less_silica_eV": -0.312, "slab_gap_eV": 3.939, "highest_filled_state_shares": {"O": 0.95, "Si": 0.0, "Hf": 0.05, "Dy": 0.0, "Zr": 0.0}, "lowest_empty_state_shares": {"O": 0.48, "Si": 0.02, "Hf": 0.47, "Dy": 0.03, "Zr": 0.01}, "threshold_shift_V": -1.363, "largest_force_left_eV_per_angstrom": 0.077, "dopants": {"Dy": {"effective_coordination_number": 5.61, "oxygen_bond_angstrom": 2.277, "share_of_its_oxygens_on_Si": 0.48, "share_of_its_oxygens_on_Hf": 0.65}, "Zr": {"effective_coordination_number": 5.49, "oxygen_bond_angstrom": 2.092, "share_of_its_oxygens_on_Si": 0.25, "share_of_its_oxygens_on_Hf": 0.75}}, "Si_O_Si_bridges": 40, "oxygens_on_one_Si": 17, "O_O_bonds": 0}, "structure_from_the_learned_potentials": {"cell_angstrom": [10.5, 10.5, 30.0], "elements": "O O O Si O O O Si Si Si O O O O Si O O O O O O O O O O Si Si O O O Si Si O Si O O Si O O O Si Si Si O Si O O Si O O O O O O O O Si O Si O O Si Si O Si O Si Si O Si O O O Hf O O Hf O O Hf O O O Hf O O Hf Hf Hf O O Hf Hf O O O Hf Hf O O O O O O O Hf O Hf Hf Hf O O O O O O O Hf O O Hf O O Hf O Hf O O O Hf Hf O Hf O O O O O O O O Hf Hf O Dy Dy O Zr O Zr Dy O O O O O O Dy O O Dy O O O Dy", "tags": "100111011010110110000010100110101110001000001010011100100010110000110111221221111112122221112211212222122111121212221111221121111111212112222121111111111111111111111", "positions_angstrom": [[6.761, 0.664, 12.302], [8.244, 7.063, 5.496], [1.873, 1.411, 7.315], [0.346, 5.896, 14.259], [3.385, 6.153, 12.878], [2.237, 6.346, 10.553], [1.326, 9.439, 7.584], [6.196, 5.482, 10.848], [9.794, 2.601, 9.953], [7.905, 9.722, 8.791], [8.146, 2.91, 13.04], [9.821, 8.393, 6.774], [6.316, 8.706, 12.608], [5.483, 3.045, 14.437], [4.308, 3.884, 6.704], [2.506, 0.835, 11.881], [5.554, 3.971, 10.523], [9.495, 9.501, 9.121], [7.973, 9.884, 5.58], [5.726, 4.216, 5.981], [7.394, 2.097, 5.848], [3.8, 10.243, 7.809], [9.305, 0.715, 13.226], [7.485, 3.846, 7.897], [7.351, 5.769, 9.732], [7.238, 3.66, 6.284], [0.405, 1.994, 7.064], [0.64, 2.499, 10.855], [5.162, 6.699, 10.969], [1.698, 5.361, 8.051], [2.81, 9.171, 18.263], [2.68, 9.256, 8.432], [10.375, 7.004, 15.321], [3.037, 9.904, 11.331], [9.319, 4.138, 9.787], [7.784, 0.582, 7.91], [1.443, 4.853, 6.52], [3.001, 4.612, 6.01], [1.569, 5.037, 15.002], [8.394, 4.509, 5.506], [8.338, 4.94, 8.755], [3.43, 1.327, 7.705], [1.965, 6.646, 8.99], [0.536, 7.417, 9.047], [6.197, 9.84, 11.479], [4.382, 4.26, 8.308], [2.649, 8.55, 12.162], [0.031, 8.687, 8.177], [7.431, 8.528, 7.753], [2.31, 9.721, 9.918], [0.512, 0.66, 14.899], [4.63, 10.056, 11.165], [0.649, 3.451, 6.427], [0.347, 5.81, 5.717], [7.021, 9.689, 10.118], [4.195, 2.248, 6.617], [9.213, 5.822, 6.032], [9.158, 5.789, 7.659], [4.254, 3.402, 9.715], [9.852, 1.128, 6.184], [9.774, 9.615, 16.477], [9.429, 10.489, 14.955], [8.248, 0.815, 6.356], [3.086, 7.684, 8.371], [8.273, 8.459, 6.337], [10.147, 2.132, 8.46], [2.233, 6.944, 12.066], [2.055, 2.381, 11.613], [3.798, 1.894, 9.177], [8.183, 1.483, 12.307], [8.7, 1.684, 10.752], [3.149, 3.42, 10.957], [9.284, 1.061, 22.228], [5.361, 9.898, 22.929], [8.219, 9.329, 19.266], [4.087, 2.755, 24.127], [5.56, 6.218, 22.617], [5.458, 9.785, 20.518], [9.546, 8.017, 21.688], [3.521, 4.532, 19.974], [0.151, 4.385, 18.365], [2.477, 5.309, 17.986], [4.942, 8.178, 14.71], [2.98, 7.781, 23.873], [1.824, 2.968, 13.092], [1.192, 4.431, 22.434], [5.454, 2.685, 22.586], [7.914, 1.018, 23.765], [0.523, 6.428, 22.416], [10.224, 3.207, 16.082], [5.252, 5.383, 20.044], [4.526, 1.01, 20.03], [2.74, 4.434, 23.736], [3.541, 9.736, 24.322], [9.08, 3.899, 21.967], [7.245, 6.971, 21.573], [0.122, 2.629, 22.693], [8.823, 2.324, 17.193], [6.16, 8.167, 23.418], [7.009, 6.006, 24.114], [3.947, 4.338, 22.091], [6.475, 4.404, 22.21], [5.557, 2.684, 20.45], [8.874, 9.54, 23.727], [1.286, 8.376, 22.964], [10.052, 9.485, 18.46], [10.072, 1.036, 18.213], [6.219, 9.344, 18.64], [9.448, 3.996, 20.002], [8.135, 7.64, 23.288], [2.98, 2.941, 15.656], [9.283, 2.688, 24.246], [2.881, 10.422, 19.336], [1.609, 2.764, 24.299], [1.711, 6.19, 24.178], [1.264, 0.772, 22.758], [0.395, 10.176, 20.225], [0.978, 6.299, 18.95], [5.164, 5.626, 14.685], [2.148, 5.983, 20.516], [10.372, 9.868, 22.165], [4.014, 7.808, 22.215], [7.091, 3.382, 16.894], [2.318, 0.889, 15.813], [6.298, 0.075, 24.504], [6.385, 3.925, 19.063], [2.948, 2.489, 19.997], [0.324, 2.592, 20.59], [4.242, 0.529, 15.398], [1.314, 1.394, 19.397], [1.545, 3.942, 16.791], [1.531, 8.25, 18.726], [8.046, 4.332, 23.612], [4.636, 3.774, 18.098], [6.578, 0.957, 22.2], [9.637, 7.408, 18.139], [2.137, 9.824, 16.949], [6.808, 2.771, 24.095], [9.439, 6.064, 23.624], [3.964, 0.959, 22.251], [4.165, 6.046, 24.136], [5.251, 6.954, 13.07], [2.84, 1.155, 23.897], [4.246, 8.502, 18.013], [10.259, 2.777, 13.905], [5.107, 2.367, 16.455], [6.729, 8.994, 16.609], [8.206, 7.141, 19.835], [9.631, 4.891, 13.92], [8.735, 7.78, 16.069], [3.643, 4.129, 13.923], [7.928, 5.217, 19.302], [8.369, 1.108, 15.64], [6.595, 7.364, 18.636], [8.481, 9.189, 14.512], [6.671, 5.481, 12.452], [1.863, 2.001, 17.52], [6.149, 9.902, 14.68], [8.165, 2.704, 19.142], [5.475, 0.795, 18.252], [5.435, 7.036, 16.497], [0.877, 6.625, 12.88], [10.093, 5.969, 20.46], [7.432, 6.336, 15.784], [7.164, 4.461, 14.403]]}, "structure_after_r2SCAN": {"cell_angstrom": [10.5, 10.5, 30.0], "elements": "O O O Si O O O Si Si Si O O O O Si O O O O O O O O O O Si Si O O O Si Si O Si O O Si O O O Si Si Si O Si O O Si O O O O O O O O Si O Si O O Si Si O Si O Si Si O Si O O O Hf O O Hf O O Hf O O O Hf O O Hf Hf Hf O O Hf Hf O O O Hf Hf O O O O O O O Hf O Hf Hf Hf O O O O O O O Hf O O Hf O O Hf O Hf O O O Hf Hf O Hf O O O O O O O O Hf Hf O Dy Dy O Zr O Zr Dy O O O O O O Dy O O Dy O O O Dy", "tags": "100111011010110110000010100110101110001000001010011100100010110000110111221221111112122221112211212222122111121212221111221121111111212112222121111111111111111111111", "positions_angstrom": [[6.85, 0.711, 12.295], [8.244, 7.063, 5.496], [1.873, 1.411, 7.315], [0.42, 6.0, 14.174], [3.457, 6.204, 12.857], [2.291, 6.348, 10.534], [1.326, 9.439, 7.584], [6.204, 5.537, 10.821], [9.813, 2.625, 9.945], [7.905, 9.722, 8.791], [8.266, 2.98, 12.951], [9.821, 8.393, 6.774], [6.379, 8.76, 12.573], [5.712, 3.118, 14.282], [4.308, 3.884, 6.704], [2.517, 0.858, 11.857], [5.561, 4.007, 10.515], [9.495, 9.501, 9.121], [7.973, 9.884, 5.58], [5.726, 4.216, 5.981], [7.394, 2.097, 5.848], [3.8, 10.243, 7.809], [9.443, 0.78, 13.113], [7.485, 3.846, 7.897], [7.354, 5.798, 9.696], [7.238, 3.66, 6.284], [0.405, 1.994, 7.064], [0.644, 2.545, 10.878], [5.186, 6.761, 10.937], [1.698, 5.361, 8.051], [3.133, 9.385, 18.159], [2.68, 9.256, 8.432], [10.457, 7.126, 15.211], [3.09, 9.947, 11.312], [9.338, 4.16, 9.779], [7.784, 0.582, 7.91], [1.443, 4.853, 6.52], [3.001, 4.612, 6.01], [1.678, 5.17, 14.855], [8.394, 4.509, 5.506], [8.338, 4.94, 8.755], [3.43, 1.327, 7.705], [1.965, 6.646, 8.99], [0.536, 7.417, 9.047], [6.241, 9.909, 11.476], [4.382, 4.26, 8.308], [2.77, 8.58, 12.138], [0.031, 8.687, 8.177], [7.431, 8.528, 7.753], [2.339, 9.738, 9.915], [0.706, 0.755, 14.753], [4.678, 10.166, 11.17], [0.649, 3.451, 6.427], [0.347, 5.81, 5.717], [7.017, 9.716, 10.1], [4.195, 2.248, 6.617], [9.213, 5.822, 6.032], [9.158, 5.789, 7.659], [4.273, 3.408, 9.71], [9.852, 1.128, 6.184], [9.978, 9.759, 16.339], [9.619, 10.579, 14.825], [8.248, 0.815, 6.356], [3.086, 7.684, 8.371], [8.273, 8.459, 6.337], [10.147, 2.132, 8.46], [2.313, 6.984, 12.033], [2.074, 2.404, 11.611], [3.798, 1.894, 9.177], [8.274, 1.539, 12.26], [8.706, 1.692, 10.679], [3.174, 3.434, 10.946], [9.695, 1.296, 22.047], [5.771, 10.132, 22.748], [8.58, 9.514, 19.072], [4.497, 2.99, 23.946], [5.97, 6.453, 22.435], [5.844, 10.0, 20.36], [9.954, 8.247, 21.502], [3.922, 4.726, 19.815], [0.536, 4.591, 18.217], [2.827, 5.571, 17.705], [5.042, 8.26, 14.69], [3.391, 8.015, 23.692], [1.925, 2.994, 13.09], [1.603, 4.666, 22.252], [5.864, 2.92, 22.405], [8.324, 1.253, 23.584], [0.933, 6.662, 22.235], [10.499, 3.312, 15.996], [5.634, 5.616, 19.813], [4.906, 1.23, 19.874], [3.15, 4.668, 23.555], [3.952, 9.97, 24.14], [9.481, 4.123, 21.791], [7.648, 7.19, 21.394], [0.532, 2.864, 22.512], [9.097, 2.43, 17.062], [6.57, 8.401, 23.237], [7.419, 6.24, 23.933], [4.357, 4.573, 21.91], [6.885, 4.638, 22.028], [5.919, 2.928, 20.253], [9.285, 9.774, 23.546], [1.696, 8.61, 22.782], [10.44, 9.665, 18.285], [10.427, 1.216, 18.03], [6.564, 9.512, 18.5], [9.814, 4.206, 19.83], [8.546, 7.874, 23.107], [3.253, 3.113, 15.49], [9.693, 2.923, 24.065], [3.264, 10.643, 19.204], [2.02, 2.998, 24.118], [2.121, 6.424, 23.996], [1.675, 1.007, 22.577], [0.762, 10.406, 20.048], [1.364, 6.488, 18.772], [5.278, 5.685, 14.647], [2.544, 6.169, 20.315], [10.782, 10.103, 21.984], [4.424, 8.043, 22.034], [7.366, 3.549, 16.713], [2.512, 1.067, 15.669], [6.708, 0.31, 24.323], [6.755, 4.143, 18.841], [3.326, 2.689, 19.828], [0.711, 2.827, 20.405], [4.422, 0.665, 15.283], [1.678, 1.604, 19.233], [1.837, 4.151, 16.62], [1.887, 8.448, 18.649], [8.457, 4.566, 23.431], [4.96, 4.0, 17.925], [6.988, 1.191, 22.019], [10.019, 7.589, 17.995], [2.351, 10.047, 16.892], [7.218, 3.005, 23.914], [9.849, 6.299, 23.443], [4.374, 1.193, 22.07], [4.576, 6.281, 23.954], [5.307, 7.023, 13.07], [3.25, 1.389, 23.716], [4.554, 8.697, 17.888], [10.35, 2.851, 13.852], [5.343, 2.521, 16.331], [6.941, 9.15, 16.466], [8.61, 7.336, 19.667], [9.714, 4.973, 13.858], [8.863, 7.933, 16.04], [3.885, 4.133, 13.713], [8.304, 5.418, 19.118], [8.614, 1.266, 15.491], [6.997, 7.54, 18.424], [8.64, 9.291, 14.423], [6.709, 5.532, 12.399], [2.206, 2.21, 17.37], [6.276, 9.985, 14.599], [8.506, 2.911, 18.983], [5.847, 0.977, 18.081], [5.591, 7.11, 16.462], [0.92, 6.718, 12.778], [10.47, 6.167, 20.293], [7.568, 6.496, 15.653], [7.349, 4.588, 14.346]]}, "notes_on_the_results": {"known_limit": "Where our DFT code holds a lanthanide's 4f shell in the core, it uses pslibrary's PAW files with an added f projector. That projector was set by agreement with VASP, so a repeat in VASP isn't wholly independent. "}, "run_times": ["melt and quench of 2 cells with the learned potential PET-MAD, 64 runs (165 atoms): 3,005 to 5,240 s each on 4 vCPUs (AMD EPYC).", "r²SCAN relaxation in our DFT code, 128 runs (165 atoms): 149 to 958 s each on 16 vCPUs (AMD EPYC, Intel Xeon).", "HSE06 single point in our DFT code, 4 runs (165 atoms): 611 to 1,019 s each on 16 vCPUs (AMD EPYC, Intel Xeon)."]}